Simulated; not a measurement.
{"formula": "Ba3As14", "space_group": "P2_1/c", "property": "point defect", "of": {"defect": "Se on As's site", "site": ["As", "4e", 0.3899, 0.5595, 0.8238]}, "method": {"name": "r²SCAN+rVV10 supercell at one k-point, searched from several starting structures in PBEsol, corrected for its size, and set against HSE06's band edges", "program": "VASP 6.6.1, with our DFT code for the band edges and the permittivity, and pydefect 0.10.1 for the correction"}, "notes": ["Only the nearest neighbours are listed, so longer bonds may be left out.", "The remaining notes are on the crystal's structure and ground state.", "The gap in r²SCAN+rVV10 is typically 20 to 30% too narrow, by our tests."], "values": {"host_band_gap_eV": 1.76, "stable_charges": [1, 0, -1], "transition_levels": [{"charges": "+1/0", "above_valence_band_eV": 1.0, "below_conduction_band_eV": 0.76}, {"charges": "0/-1", "above_valence_band_eV": 1.32, "below_conduction_band_eV": 0.43}], "formation_energy_with_fermi_level_at_valence_band_top_eV": {"+1": 0.61, "0": 1.61, "-1": 2.93}, "formation_energy_with_fermi_level_in_mid_gap_eV": 1.49, "growth_for_these_energies": {"favours_the_defect": "most", "chemical_potentials_from_elements_at_0_K_eV": {"Se": -1.55, "As": 0.0}, "in_equilibrium_with": ["elemental As", "solid BaSe from the Materials Project"]}, "unpaired_electrons": {"+1": 0, "0": 1, "-1": 0}, "capture_of_a_carrier": {"charge_before": 0, "captures": "hole", "zero_phonon_line_eV": 1.0, "relaxation_energy_eV": 0.43, "mean_phonon_energy_meV": 10, "huang_rhys_factor": 44.9, "classical_barrier_to_nonradiative_capture_eV": 0.19, "emission_peak_if_radiative_eV": 0.57, "emission_width_at_300_K_eV": 0.35}}, "structure": {"cell": {"a": 6.866, "b": 13.671, "c": 12.18, "beta": 124.09}, "sites": [["Ba", "2a", 0, 0, 0], ["Ba", "4e", 0.1816, 0.1565, 0.3742], ["As", "4e", 0.0409, 0.1437, 0.639], ["As", "4e", 0.2587, 0.2213, 0.1322], ["As", "4e", 0.2932, 0.5031, 0.1855], ["As", "4e", 0.3155, 0.079, 0.8724], ["As", "4e", 0.3438, 0.7183, 0.7202], ["As", "4e", 0.3539, 0.686, 0.5265], ["As", "4e", 0.3899, 0.5595, 0.8238]], "relaxed_in": "r²SCAN+rVV10", "starting_structure": "a measured one from the Crystallography Open Database"}, "ground_state": {"method": "r²SCAN+rVV10", "program": "our DFT code", "energy_above_hull_meV_per_atom": 0, "magnetic_order": "none"}, "notes_on_the_results": {"notes": ["Charges from +1 to −1 were calculated, in a supercell of 68 atoms whose images lie 12.2 Å apart. There, at one mean-value k-point, away from Γ, VASP relaxed 14 defect structures with PBEsol, and then, with r²SCAN+rVV10, the best at each charge that the defect held. A relaxation stops, often at its first step in the second functional, once it is predicted to gain under 4 meV more in the first or 8 meV in the second, and that gain is counted. One that runs out of steps may have up to 50 meV left. The size correction (after Kumagai and Oba) uses a static permittivity of 13.7 to 18.0 by axis. Of three sites it is on the one that is lowest at a charge of +1, by 0.55 and 0.68 eV in PBEsol. Its other charges were started only there, and on another site its levels may differ. Of the seven sites that As has, only three were calculated.", "Aligned by the mean electrostatic potential, HSE06's valence-band top lies 0.18 eV below r²SCAN+rVV10's, and its conduction-band bottom 0.20 eV above r²SCAN+rVV10's, whose gap is 1.38 eV with the supercell's settings. Unless it is said below, a deep level stays put while those edges move, so its depth changes by that edge's shift.", "At a charge of +1, it has 2 As at 2.39 to 2.53 Å, where As had 2 As at 2.40 to 2.44 Å. At a charge of 0, with one unpaired electron and 45% of the atoms' spin on one As, it has 1 As at 2.37 Å, where As had 2 As at 2.40 to 2.44 Å (of which 1 As is now 3.23 Å away). At a charge of −1, it has 1 As at 2.50 Å, where As had 2 As at 2.40 to 2.44 Å (of which 1 As is now 3.35 Å away), and lies 0.3 Å off the site, and one As atom has moved 0.9 Å away from the defect's site.", "At a charge of 0 the defect can capture a hole from the valence-band top, which frees 1.00 eV. The atoms then move, by 7.7 amu^½ Å in mass-weighted distance, and give 0.43 eV to phonons, so the emission peaks at 0.57 eV. Of that relaxation, 0.04 eV is the correction for the cell's size, mostly for the ions' polarisation beyond it. The motion and its forces are only those within the cell. By the forces that set off that motion, the phonons' mean energy is 10 meV, and so the Huang–Rhys factor is 45. That makes the band 0.15 eV wide at half its height in the cold, and 0.35 eV at 300 K. The two states' parabolas cross 0.19 eV up, which is the classical barrier to capture without light. Any error in HSE06's gap passes into these energies. Stiff modes rule the phonons' mean energy, so the Huang–Rhys factor is a lower bound. In our tests in GaN, this method's emission peaks were 0.15 to 0.9 eV too low."], "on_the_method": {"known_error": "Twenty donors' levels were 0.15 eV from measured ones on average, but the seven deeper than 0.1 eV were 0.4 off and the worst 1.4; formation energies were 0.5 eV off for Schottky and Frenkel pairs, nearly all in halides, and a like calculation of neutral oxygen vacancies was 0.8 eV off."}}, "run_times": {"this_property": ["Our DFT code, r²SCAN single point (34 atoms, 12 k-points): 34 s on 4 vCPUs (AMD EPYC).", "Our DFT code, r²SCAN single point (34 atoms, 54 k-points): 30 s on 16 vCPUs (AMD EPYC).", "Our DFT code, r²SCAN single point with band energies, 3 runs (34 atoms, 12 k-points): from 56 s (bands at 49 k-points) to 66 s (bands at 55 k-points) on 16 vCPUs (AMD EPYC), summing to 3.1 min.", "Our DFT code, HSE06 single point with band energies (34 atoms, 6 k-points, bands at 6 k-points): 6.6 min on 32 vCPUs (AMD EPYC).", "Our DFT code, r²SCAN single point with band energies (34 atoms, 24 k-points, bands at 4 k-points): 23 s on 16 vCPUs (AMD EPYC).", "Our DFT code, r²SCAN DFPT Γ-point phonons, permittivity and Born charges with their ground state (34 atoms, 36 k-points, 60-point k-mesh for the density and further k-points of its own for the field's response): 13 min on 16 vCPUs (AMD EPYC).", "pydefect, finite-size charge corrections, 29 runs: 2 to 5 s each on 4 vCPUs (AMD EPYC), summing to 76 s.", "Its runs, timed or not, include those on the perfect crystal, and any on an element, but not those behind its hull of competing phases."]}}